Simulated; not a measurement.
{"material": "amorphous Ti₀.₇Mg₀.₃O₁.₇ on Ge", "family": "amorphous insulators on silicon, germanium and other cubic channels", "design": {"channel": "Ge", "host": "Ti", "guest": "Mg", "share": 0.3, "nitrogen": 0}, "what": "one periodic stack of amorphous Ti₀.₇Mg₀.₃O₁.₇ and Ge(001), with two interfaces", "formula": "Mg15Ti35Ge88O101", "method": "A stack is periodic, with two abrupt interfaces on Ge(001), and has no native oxide, interlayer, hydrogen or fixed charge. The insulator has just enough extra anions to take the electrons of the faces' cut bonds. The insulator was melted and quenched between the faces by the learned potential PET-MAD, with every mass set to 25 u, under restraints that keep the channel whole, its back bonds free of anions, the anions apart and the film unpolarised. Then r²SCAN relaxed it for up to about eight steps at one k-point, with the channel's inner planes held, and lined up the two sides by the potentials at their atoms. The insulator's edges are medians over 6 cells of the glass alone, which PET-MAD quenched and r²SCAN relaxed. They are from PBE0 with 1/ε∞ of exact exchange, in one snapshot of PET-MAD's zero-point and 300 K vibrations. The channel's edges are HSE06's at r²SCAN's lattice, with the valence edge raised as spin–orbit coupling raises r²SCAN's. The code is our DFT code, but for the channel's lattice and spin–orbit shift and the glass's ε∞, which are VASP's.", "check_against_measurements": {"summary": "This method failed its check, against internal photoemission from one group on 12 channels and photoemission from seven groups on silicon. Between channels, a change in the insulator's conduction edge over the channel's valence edge was 0.68 eV off (root mean square), where 0.5 was allowed and predicting no change gives 0.70. A change of insulator was 0.69 eV off for electrons, against 0.64, and 0.87 for holes, against 0.92. Without silica, both were about twice as far off as predicting no change. Against internal photoemission, the conduction edges of insulators other than silica lay 0.5 eV too low on silicon, on average, and 0.5 eV too high on germanium. Barriers for holes were 0.7 eV too high on average, and Al₂O₃'s and HfO₂'s on silicon 0.9 to 2.3 eV too high. Nine of the alloy channels weren't compared, SiGe among them. The channel's gap, which the barrier for electrons subtracts, is unchecked, as are the density, the permittivity and the bonds.", "properties": {}}, "caveats": ["The potential feels no long-range field, and it sets where the ions near the interface end up, and so the interface's dipole. Melting eight pairs again in r²SCAN moved their mean barriers by up to 0.7 eV, and the standard errors leave that out.", "A stack has a gap if r²SCAN gives it over 0.3 eV at its one k-point. The others are averaged in, and the mean is unsound if they are the majority.", "By our own rule, a cell is partly crystallised if its cations' strongest Bragg peak is over half a perfect crystal's. Glassy ones have 0.15 to 0.4 of it, and some lie between.", "The hybrid's gaps of these glasses can miss those of real films by about 2 eV either way. Silica's is 9.9 eV against a measured 8.9 (Afanas'ev and Stesmans, 2000)."], "this_stack": {"electron_barrier_ev": 1.375, "hole_barrier_ev": 2.999, "r2scan_gap_at_one_k_point_ev": 0.941}, "mean_of_all_stacks": {"electron_barrier_ev": 1.511, "hole_barrier_ev": 2.858, "percent_with_a_gap": 100.0}, "partly_crystallised": false, "strongest_bragg_peak_of_the_cations": 0.218, "mean_atom_of_the_channel_faces": {"bonds_to_insulator_anions": 2.125, "bonds_to_insulator_cations": 0.062, "bonds_along_the_face": 0.0, "share_with_under_four_bonds": 0.0}, "largest_force_left_ev_angstrom": 0.051, "quench_ps": 14.4, "structure_from_learned_potential": {"lattice_angstrom": [[11.361, 0.0, 0.0], [0.0, 11.361, 0.0], [0.0, 0.0, 31.447]], "sites_fractional": [["Ge", 0.9867, 0.9867, 0.4418], ["Ge", 0.2847, 0.2879, 0.4551], ["Ge", 0.987, 0.4704, 0.4573], ["Ge", 0.2516, 0.7566, 0.4457], ["Ge", 0.4687, 0.9659, 0.4518], ["Ge", 0.7696, 0.2642, 0.4484], ["Ge", 0.4906, 0.5064, 0.449], ["Ge", 0.7964, 0.7697, 0.4477], ["Ge", 0.1293, 0.3729, 0.4089], ["Ge", 0.3791, 0.1298, 0.4101], ["Ge", 0.1271, 0.8754, 0.4009], ["Ge", 0.3765, 0.6314, 0.4025], ["Ge", 0.6294, 0.3835, 0.4077], ["Ge", 0.8733, 0.1282, 0.402], ["Ge", 0.6287, 0.8686, 0.4096], ["Ge", 0.8927, 0.6185, 0.4061], ["Ge", 0.0048, 0.2523, 0.3612], ["Ge", 0.2538, 0.0078, 0.3617], ["Ge", 0.0042, 0.7481, 0.3592], ["Ge", 0.2482, 0.5007, 0.3619], ["Ge", 0.5048, 0.2526, 0.3633], ["Ge", 0.7447, 0.9995, 0.3618], ["Ge", 0.505, 0.7527, 0.3607], ["Ge", 0.7537, 0.5043, 0.3621], ["Ge", 0.125, 0.125, 0.3161], ["Ge", 0.375, 0.375, 0.3161], ["Ge", 0.125, 0.625, 0.3161], ["Ge", 0.375, 0.875, 0.3161], ["Ge", 0.625, 0.125, 0.3161], ["Ge", 0.875, 0.375, 0.3161], ["Ge", 0.625, 0.625, 0.3161], ["Ge", 0.875, 0.875, 0.3161], ["Ge", 0.0, 0.0, 0.2709], ["Ge", 0.25, 0.25, 0.2709], ["Ge", 0.0, 0.5, 0.2709], ["Ge", 0.25, 0.75, 0.2709], ["Ge", 0.5, 0.0, 0.2709], ["Ge", 0.75, 0.25, 0.2709], ["Ge", 0.5, 0.5, 0.2709], ["Ge", 0.75, 0.75, 0.2709], ["Ge", 0.125, 0.375, 0.2258], ["Ge", 0.375, 0.125, 0.2258], ["Ge", 0.125, 0.875, 0.2258], ["Ge", 0.375, 0.625, 0.2258], ["Ge", 0.625, 0.375, 0.2258], ["Ge", 0.875, 0.125, 0.2258], ["Ge", 0.625, 0.875, 0.2258], ["Ge", 0.875, 0.625, 0.2258], ["Ge", 0.0, 0.25, 0.1806], ["Ge", 0.25, 0.0, 0.1806], ["Ge", 0.0, 0.75, 0.1806], ["Ge", 0.25, 0.5, 0.1806], ["Ge", 0.5, 0.25, 0.1806], ["Ge", 0.75, 0.0, 0.1806], ["Ge", 0.5, 0.75, 0.1806], ["Ge", 0.75, 0.5, 0.1806], ["Ge", 0.125, 0.125, 0.1355], ["Ge", 0.375, 0.375, 0.1355], ["Ge", 0.125, 0.625, 0.1355], ["Ge", 0.375, 0.875, 0.1355], ["Ge", 0.625, 0.125, 0.1355], ["Ge", 0.875, 0.375, 0.1355], ["Ge", 0.625, 0.625, 0.1355], ["Ge", 0.875, 0.875, 0.1355], ["Ge", 0.993, 0.0024, 0.0905], ["Ge", 0.2496, 0.2533, 0.0899], ["Ge", 0.0028, 0.4962, 0.0857], ["Ge", 0.2467, 0.7542, 0.0879], ["Ge", 0.5006, 0.9995, 0.0905], ["Ge", 0.7474, 0.2541, 0.0908], ["Ge", 0.4982, 0.5018, 0.0894], ["Ge", 0.7533, 0.7502, 0.0869], ["Ge", 0.1174, 0.3543, 0.039], ["Ge", 0.3928, 0.1431, 0.0487], ["Ge", 0.125, 0.8924, 0.0448], ["Ge", 0.3665, 0.6189, 0.0431], ["Ge", 0.6363, 0.3868, 0.0453], ["Ge", 0.8576, 0.1195, 0.0465], ["Ge", 0.615, 0.8708, 0.0433], ["Ge", 0.8875, 0.6332, 0.0391], ["Ge", 0.9872, 0.2085, 0.9942], ["Ge", 0.2616, 0.0249, 0.0072], ["Ge", 0.0171, 0.7665, 0.9942], ["Ge", 0.2622, 0.4727, 0.9965], ["Ge", 0.5133, 0.2703, 0.9988], ["Ge", 0.7022, 0.0274, 0.999], ["Ge", 0.518, 0.7178, 0.9998], ["Ge", 0.746, 0.5185, 0.9953], ["O", 0.0788, 0.4911, 0.771], ["Mg", 0.8376, 0.8464, 0.8126], ["O", 0.3102, 0.3118, 0.6243], ["O", 0.2484, 0.8285, 0.6463], ["O", 0.6354, 0.1171, 0.5758], ["O", 0.4681, 0.2446, 0.5232], ["O", 0.6861, 0.4735, 0.8525], ["Ti", 0.8172, 0.1907, 0.8556], ["O", 0.5288, 0.9174, 0.7022], ["O", 0.806, 0.4954, 0.7692], ["Ti", 0.2075, 0.2646, 0.6733], ["Ti", 0.2412, 0.1486, 0.9106], ["Ti", 0.7198, 0.5731, 0.8092], ["O", 0.4488, 0.8125, 0.7805], ["Ti", 0.4823, 0.6731, 0.8899], ["O", 0.6848, 0.0334, 0.8578], ["Ti", 0.6458, 0.4558, 0.5967], ["Ti", 0.1661, 0.6889, 0.6417], ["Ti", 0.3062, 0.8846, 0.7669], ["O", 0.1113, 0.7276, 0.8816], ["O", 0.232, 0.2634, 0.5074], ["O", 0.1248, 0.6684, 0.9733], ["O", 0.1562, 0.1293, 0.6949], ["Ti", 0.1045, 0.2783, 0.8477], ["Ti", 0.6679, 0.6268, 0.5293], ["O", 0.7628, 0.1695, 0.7977], ["O", 0.015, 0.7214, 0.6564], ["O", 0.5243, 0.9759, 0.9135], ["O", 0.8306, 0.8605, 0.8793], ["O", 0.6397, 0.6295, 0.9842], ["O", 0.9122, 0.0782, 0.8797], ["O", 0.3469, 0.872, 0.4685], ["O", 0.3799, 0.3693, 0.9879], ["Ti", 0.4165, 0.6494, 0.7872], ["O", 0.685, 0.7819, 0.5547], ["O", 0.7646, 0.4754, 0.9393], ["Mg", 0.9295, 0.7089, 0.8817], ["O", 0.5576, 0.171, 0.6566], ["O", 0.5106, 0.5154, 0.9078], ["O", 0.4177, 0.6044, 0.8396], ["Ti", 0.694, 0.8202, 0.6094], ["Ti", 0.4553, 0.3105, 0.6536], ["O", 0.3718, 0.2304, 0.6943], ["O", 0.601, 0.132, 0.9784], ["O", 0.2068, 0.125, 0.9692], ["O", 0.0672, 0.0716, 0.4779], ["Ti", 0.0877, 0.7537, 0.7635], ["O", 0.1177, 0.6411, 0.5885], ["O", 0.3411, 0.5214, 0.7552], ["O", 0.0016, 0.013, 0.6469], ["Ti", 0.3879, 0.8973, 0.926], ["O", 0.2231, 0.1593, 0.8478], ["O", 0.8233, 0.6767, 0.829], ["Ti", 0.3356, 0.1239, 0.8034], ["Ti", 0.901, 0.3813, 0.6449], ["O", 0.366, 0.0026, 0.6624], ["Ti", 0.3579, 0.5756, 0.6909], ["Ti", 0.9087, 0.9753, 0.9259], ["O", 0.4958, 0.9994, 0.5063], ["Ti", 0.1329, 0.61, 0.9191], ["O", 0.9095, 0.3095, 0.7284], ["O", 0.1921, 0.4032, 0.8327], ["O", 0.6967, 0.1796, 0.4865], ["O", 0.3651, 0.7574, 0.5532], ["Mg", 0.6021, 0.791, 0.7423], ["Mg", 0.3436, 0.9146, 0.5331], ["O", 0.6976, 0.2559, 0.8871], ["O", 0.2257, 0.032, 0.5482], ["O", 0.2543, 0.5001, 0.9382], ["O", 0.5468, 0.5866, 0.493], ["O", 0.4841, 0.0965, 0.82], ["O", 0.9606, 0.6656, 0.7378], ["O", 0.5342, 0.8183, 0.6243], ["O", 0.7769, 0.6717, 0.4902], ["O", 0.5686, 0.5948, 0.5827], ["Ti", 0.6469, 0.4172, 0.9057], ["O", 0.1747, 0.6817, 0.483], ["Ti", 0.0379, 0.2049, 0.7365], ["O", 0.4191, 0.7167, 0.7067], ["O", 0.9312, 0.4562, 0.597], ["O", 0.1637, 0.3415, 0.7207], ["O", 0.6027, 0.115, 0.7437], ["O", 0.1655, 0.8675, 0.7303], ["Mg", 0.1691, 0.5829, 0.5328], ["O", 0.9615, 0.8241, 0.9452], ["O", 0.8233, 0.2364, 0.6164], ["O", 0.2002, 0.5829, 0.687], ["Mg", 0.9852, 0.1583, 0.6127], ["O", 0.9775, 0.0689, 0.964], ["O", 0.7357, 0.4842, 0.5476], ["O", 0.584, 0.625, 0.7774], ["O", 0.8869, 0.8864, 0.4669], ["O", 0.0705, 0.2208, 0.7902], ["O", 0.6911, 0.9065, 0.7836], ["O", 0.3517, 0.6301, 0.6329], ["O", 0.7105, 0.6677, 0.7058], ["Mg", 0.6534, 0.5006, 0.7032], ["O", 0.7228, 0.4415, 0.6458], ["O", 0.8467, 0.8583, 0.704], ["Ti", 0.2309, 0.4064, 0.7745], ["Ti", 0.4663, 0.0722, 0.7019], ["Ti", 0.6326, 0.0516, 0.7972], ["Mg", 0.1675, 0.9641, 0.6745], ["Ti", 0.7478, 0.2214, 0.737], ["O", 0.478, 0.4595, 0.6794], ["O", 0.7742, 0.1302, 0.6869], ["Ti", 0.6733, 0.9073, 0.8918], ["O", 0.1227, 0.2675, 0.9058], ["O", 0.3595, 0.0398, 0.7482], ["O", 0.7525, 0.9708, 0.6282], ["O", 0.3544, 0.7771, 0.8852], ["O", 0.8026, 0.711, 0.6269], ["Ti", 0.7006, 0.1296, 0.6284], ["O", 0.9523, 0.0693, 0.7323], ["Ti", 0.1346, 0.1377, 0.5248], ["O", 0.6059, 0.7644, 0.8741], ["O", 0.3774, 0.4096, 0.4661], ["O", 0.9292, 0.3074, 0.8573], ["O", 0.8778, 0.3559, 0.4752], ["Mg", 0.9327, 0.3697, 0.5419], ["Ti", 0.9468, 0.4903, 0.7415], ["Ti", 0.5759, 0.1408, 0.5238], ["O", 0.7512, 0.9721, 0.946], ["O", 0.9132, 0.3106, 0.9652], ["O", 0.5239, 0.3553, 0.5973], ["O", 0.3219, 0.2714, 0.7809], ["O", 0.0447, 0.2913, 0.648], ["O", 0.2609, 0.9608, 0.8127], ["O", 0.5556, 0.3206, 0.9443], ["Mg", 0.93, 0.3929, 0.9142], ["O", 0.9907, 0.5511, 0.908], ["O", 0.4727, 0.7482, 0.947], ["Mg", 0.5569, 0.1553, 0.9135], ["O", 0.3495, 0.9157, 0.982], ["Mg", 0.366, 0.3427, 0.5597], ["O", 0.0336, 0.4867, 0.5099], ["Mg", 0.9507, 0.6282, 0.6071], ["Ti", 0.8594, 0.7056, 0.6898], ["Ti", 0.403, 0.6268, 0.5775], ["O", 0.0091, 0.8314, 0.8012], ["Mg", 0.2148, 0.8457, 0.8566], ["O", 0.2616, 0.9795, 0.9027], ["Mg", 0.3928, 0.389, 0.9252], ["Ti", 0.4195, 0.8433, 0.6625], ["O", 0.2392, 0.7313, 0.7891], ["O", 0.0187, 0.2113, 0.5552], ["Ti", 0.8832, 0.0033, 0.685], ["O", 0.322, 0.5096, 0.5516], ["O", 0.3827, 0.2156, 0.9093], ["O", 0.6661, 0.34, 0.7252], ["O", 0.9175, 0.5104, 0.6815]]}, "structure_after_r2scan": {"lattice_angstrom": [[11.361, 0.0, 0.0], [0.0, 11.361, 0.0], [0.0, 0.0, 31.447]], "sites_fractional": [["Ge", 0.9845, 0.9825, 0.4433], ["Ge", 0.2842, 0.2847, 0.455], ["Ge", 0.9881, 0.4692, 0.4567], ["Ge", 0.2519, 0.7571, 0.4458], ["Ge", 0.4698, 0.9648, 0.4511], ["Ge", 0.772, 0.263, 0.4493], ["Ge", 0.4859, 0.5018, 0.4493], ["Ge", 0.7949, 0.7689, 0.4481], ["Ge", 0.1291, 0.3704, 0.4091], ["Ge", 0.3801, 0.1287, 0.4106], ["Ge", 0.1254, 0.8745, 0.4016], ["Ge", 0.3756, 0.6298, 0.403], ["Ge", 0.6296, 0.3819, 0.4094], ["Ge", 0.874, 0.126, 0.403], ["Ge", 0.6278, 0.8668, 0.41], ["Ge", 0.891, 0.619, 0.4066], ["Ge", 0.004, 0.2507, 0.3609], ["Ge", 0.253, 0.007, 0.3616], ["Ge", 0.0036, 0.7473, 0.3589], ["Ge", 0.2476, 0.4994, 0.3615], ["Ge", 0.505, 0.2521, 0.3631], ["Ge", 0.7445, 0.9985, 0.3617], ["Ge", 0.5041, 0.7514, 0.3603], ["Ge", 0.7526, 0.5033, 0.362], ["Ge", 0.125, 0.125, 0.3161], ["Ge", 0.375, 0.375, 0.3161], ["Ge", 0.125, 0.625, 0.3161], ["Ge", 0.375, 0.875, 0.3161], ["Ge", 0.625, 0.125, 0.3161], ["Ge", 0.875, 0.375, 0.3161], ["Ge", 0.625, 0.625, 0.3161], ["Ge", 0.875, 0.875, 0.3161], ["Ge", 0.0, 0.0, 0.2709], ["Ge", 0.25, 0.25, 0.2709], ["Ge", 0.0, 0.5, 0.2709], ["Ge", 0.25, 0.75, 0.2709], ["Ge", 0.5, 0.0, 0.2709], ["Ge", 0.75, 0.25, 0.2709], ["Ge", 0.5, 0.5, 0.2709], ["Ge", 0.75, 0.75, 0.2709], ["Ge", 0.125, 0.375, 0.2258], ["Ge", 0.375, 0.125, 0.2258], ["Ge", 0.125, 0.875, 0.2258], ["Ge", 0.375, 0.625, 0.2258], ["Ge", 0.625, 0.375, 0.2258], ["Ge", 0.875, 0.125, 0.2258], ["Ge", 0.625, 0.875, 0.2258], ["Ge", 0.875, 0.625, 0.2258], ["Ge", 0.0, 0.25, 0.1806], ["Ge", 0.25, 0.0, 0.1806], ["Ge", 0.0, 0.75, 0.1806], ["Ge", 0.25, 0.5, 0.1806], ["Ge", 0.5, 0.25, 0.1806], ["Ge", 0.75, 0.0, 0.1806], ["Ge", 0.5, 0.75, 0.1806], ["Ge", 0.75, 0.5, 0.1806], ["Ge", 0.125, 0.125, 0.1355], ["Ge", 0.375, 0.375, 0.1355], ["Ge", 0.125, 0.625, 0.1355], ["Ge", 0.375, 0.875, 0.1355], ["Ge", 0.625, 0.125, 0.1355], ["Ge", 0.875, 0.375, 0.1355], ["Ge", 0.625, 0.625, 0.1355], ["Ge", 0.875, 0.875, 0.1355], ["Ge", 0.9904, 0.0021, 0.0918], ["Ge", 0.2452, 0.2583, 0.0907], ["Ge", 0.0037, 0.4943, 0.0878], ["Ge", 0.2453, 0.7538, 0.0888], ["Ge", 0.4972, 0.0013, 0.0912], ["Ge", 0.7517, 0.2517, 0.0908], ["Ge", 0.4952, 0.5036, 0.0907], ["Ge", 0.7509, 0.75, 0.0887], ["Ge", 0.1074, 0.3517, 0.0397], ["Ge", 0.3817, 0.1406, 0.0495], ["Ge", 0.1144, 0.8851, 0.046], ["Ge", 0.3633, 0.6199, 0.0438], ["Ge", 0.6302, 0.3826, 0.0483], ["Ge", 0.8657, 0.12, 0.0449], ["Ge", 0.6133, 0.8713, 0.0454], ["Ge", 0.8815, 0.6254, 0.043], ["Ge", 0.0085, 0.178, 0.9903], ["Ge", 0.2441, 0.0235, 0.0105], ["Ge", 0.0048, 0.7538, 0.9982], ["Ge", 0.257, 0.4705, 0.0009], ["Ge", 0.5068, 0.266, 0.0033], ["Ge", 0.7018, 0.0249, 0.0021], ["Ge", 0.5149, 0.7197, 0.003], ["Ge", 0.7345, 0.5177, 0.0008], ["O", 0.073, 0.4634, 0.7707], ["Mg", 0.8097, 0.8321, 0.8194], ["O", 0.3031, 0.2918, 0.623], ["O", 0.2386, 0.8034, 0.6519], ["O", 0.6325, 0.1132, 0.5765], ["O", 0.4751, 0.2433, 0.5205], ["O", 0.6804, 0.4603, 0.8577], ["Ti", 0.8079, 0.1756, 0.8578], ["O", 0.5215, 0.8979, 0.7038], ["O", 0.8079, 0.4693, 0.7782], ["Ti", 0.2019, 0.2515, 0.6722], ["Ti", 0.2308, 0.1412, 0.9111], ["Ti", 0.7191, 0.5546, 0.8141], ["O", 0.4203, 0.7877, 0.7822], ["Ti", 0.467, 0.6619, 0.8934], ["O", 0.6722, 0.0134, 0.8586], ["Ti", 0.6383, 0.4393, 0.5921], ["Ti", 0.164, 0.6626, 0.6422], ["Ti", 0.2813, 0.8701, 0.7702], ["O", 0.0887, 0.723, 0.8866], ["O", 0.2354, 0.2562, 0.5083], ["O", 0.1182, 0.6623, 0.9772], ["O", 0.1487, 0.114, 0.6918], ["Ti", 0.1001, 0.2592, 0.844], ["Ti", 0.6652, 0.6186, 0.5277], ["O", 0.7524, 0.1505, 0.7996], ["O", 0.013, 0.6841, 0.659], ["O", 0.5081, 0.9711, 0.9161], ["O", 0.8099, 0.8416, 0.8849], ["O", 0.6392, 0.6354, 0.9878], ["O", 0.8959, 0.0611, 0.883], ["O", 0.3481, 0.8726, 0.4684], ["O", 0.3742, 0.3661, 0.9928], ["Ti", 0.4249, 0.6274, 0.7886], ["O", 0.6813, 0.7722, 0.5553], ["O", 0.7539, 0.4638, 0.9468], ["Mg", 0.9115, 0.69, 0.8899], ["O", 0.5504, 0.1501, 0.6567], ["O", 0.5063, 0.5092, 0.9127], ["O", 0.406, 0.5945, 0.8425], ["Ti", 0.6925, 0.805, 0.6097], ["Ti", 0.4486, 0.2868, 0.6514], ["O", 0.3642, 0.2113, 0.6931], ["O", 0.5935, 0.1255, 0.9839], ["O", 0.1707, 0.1288, 0.9743], ["O", 0.0672, 0.0613, 0.4811], ["Ti", 0.0539, 0.7616, 0.7651], ["O", 0.1173, 0.6314, 0.5879], ["O", 0.3376, 0.5108, 0.7559], ["O", 0.9957, 0.9949, 0.6459], ["Ti", 0.3722, 0.8897, 0.9288], ["O", 0.2289, 0.1522, 0.8508], ["O", 0.8171, 0.6607, 0.8349], ["Ti", 0.3303, 0.1091, 0.803], ["Ti", 0.8945, 0.3676, 0.6425], ["O", 0.3582, 0.9772, 0.6637], ["Ti", 0.3644, 0.5533, 0.6902], ["Ti", 0.8912, 0.9513, 0.9277], ["O", 0.5001, 0.9968, 0.5059], ["Ti", 0.1263, 0.6051, 0.9229], ["O", 0.908, 0.2845, 0.734], ["O", 0.1848, 0.3855, 0.8317], ["O", 0.7076, 0.1781, 0.4896], ["O", 0.3698, 0.7564, 0.5557], ["Mg", 0.5955, 0.7707, 0.7411], ["Mg", 0.3472, 0.9106, 0.5321], ["O", 0.6911, 0.2409, 0.8911], ["O", 0.2309, 0.0266, 0.5509], ["O", 0.2493, 0.4957, 0.942], ["O", 0.5381, 0.5834, 0.4943], ["O", 0.4755, 0.0831, 0.8216], ["O", 0.9492, 0.6436, 0.741], ["O", 0.5372, 0.8028, 0.6271], ["O", 0.7744, 0.6677, 0.4901], ["O", 0.5698, 0.5843, 0.5834], ["Ti", 0.6444, 0.4051, 0.9111], ["O", 0.1797, 0.6914, 0.4865], ["Ti", 0.0361, 0.1811, 0.7363], ["O", 0.4297, 0.6925, 0.7086], ["O", 0.9289, 0.4464, 0.5957], ["O", 0.1627, 0.3195, 0.7221], ["O", 0.5938, 0.1005, 0.7447], ["O", 0.1496, 0.8633, 0.7316], ["Mg", 0.1733, 0.5798, 0.5317], ["O", 0.9325, 0.7965, 0.9504], ["O", 0.8231, 0.2194, 0.6185], ["O", 0.2092, 0.5405, 0.6804], ["Mg", 0.9842, 0.1444, 0.6132], ["O", 0.9689, 0.0312, 0.9669], ["O", 0.7274, 0.4725, 0.5439], ["O", 0.5863, 0.6146, 0.7821], ["O", 0.8847, 0.8836, 0.4693], ["O", 0.0776, 0.1842, 0.7905], ["O", 0.6716, 0.8867, 0.7848], ["O", 0.3653, 0.6324, 0.6351], ["O", 0.7048, 0.6437, 0.7066], ["Mg", 0.6537, 0.4773, 0.6965], ["O", 0.7168, 0.423, 0.6406], ["O", 0.8491, 0.8353, 0.7034], ["Ti", 0.2281, 0.3913, 0.7731], ["Ti", 0.4573, 0.0493, 0.7021], ["Ti", 0.6219, 0.0355, 0.7976], ["Mg", 0.1635, 0.9478, 0.674], ["Ti", 0.7428, 0.202, 0.7381], ["O", 0.4762, 0.4363, 0.6787], ["O", 0.7674, 0.1105, 0.6882], ["Ti", 0.6523, 0.8962, 0.8952], ["O", 0.1128, 0.2583, 0.9044], ["O", 0.3502, 0.0203, 0.7497], ["O", 0.7495, 0.9567, 0.6289], ["O", 0.331, 0.7612, 0.892], ["O", 0.8019, 0.6959, 0.6273], ["Ti", 0.6971, 0.1143, 0.629], ["O", 0.9489, 0.048, 0.7306], ["Ti", 0.1395, 0.1292, 0.5259], ["O", 0.586, 0.7555, 0.8754], ["O", 0.3695, 0.4109, 0.4682], ["O", 0.9256, 0.2868, 0.856], ["O", 0.8834, 0.3527, 0.4758], ["Mg", 0.9476, 0.3599, 0.54], ["Ti", 0.9374, 0.4665, 0.7445], ["Ti", 0.5804, 0.1369, 0.5228], ["O", 0.735, 0.9652, 0.9485], ["O", 0.9255, 0.2774, 0.9626], ["O", 0.5136, 0.3418, 0.5962], ["O", 0.3208, 0.2593, 0.7817], ["O", 0.0379, 0.2816, 0.6489], ["O", 0.2491, 0.9537, 0.8163], ["O", 0.5471, 0.3117, 0.948], ["Mg", 0.9639, 0.3616, 0.9138], ["O", 0.9901, 0.532, 0.9137], ["O", 0.4666, 0.7474, 0.9503], ["Mg", 0.5485, 0.1466, 0.9196], ["O", 0.3347, 0.9192, 0.9839], ["Mg", 0.3628, 0.3345, 0.556], ["O", 0.0395, 0.484, 0.5093], ["Mg", 0.9486, 0.6192, 0.6039], ["Ti", 0.8548, 0.68, 0.6904], ["Ti", 0.406, 0.6229, 0.5781], ["O", 0.9703, 0.8431, 0.7995], ["Mg", 0.1986, 0.8259, 0.857], ["O", 0.2459, 0.9748, 0.9067], ["Mg", 0.3864, 0.3837, 0.93], ["Ti", 0.4146, 0.8149, 0.6634], ["O", 0.1905, 0.7378, 0.7964], ["O", 0.0252, 0.2035, 0.5573], ["Ti", 0.8772, 0.9828, 0.6836], ["O", 0.3215, 0.5052, 0.5544], ["O", 0.3706, 0.2055, 0.9176], ["O", 0.6703, 0.3263, 0.7252], ["O", 0.8958, 0.4839, 0.6852]]}, "definitions": "The barrier for holes is the channel's valence edge less the insulator's, and that for electrons is the insulator's conduction edge less the channel's. By our own rule, the glass's valence edge passes over one filled level for every 20 anions, which in oxides usually puts it 0.2 to 0.7 eV under the highest, and with nitrogen can put it further. Its conduction edge passes over up to as many empty levels that are spread over fewer than ten atoms.", "run_times": ["r²SCAN and HSE06 on the channel's crystal in our DFT code (8 atoms): 44 s on 16 vCPUs (Intel Xeon).", "melt, quench and vibrations of the glass with PET-MAD, 6 runs (108 atoms): 1,388 to 2,891 s each on 4 vCPUs (AMD EPYC, Intel Xeon).", "r²SCAN relaxation of the glass in our DFT code, 6 runs (108 atoms): 123 to 564 s each on 16 vCPUs (AMD EPYC).", "levels of the glass in our DFT code, once with HSE06 and twice with dielectric-dependent PBE0, 6 runs (108 atoms): 455 to 733 s each on 16 vCPUs (AMD EPYC, Intel Xeon).", "melt and quench of the insulator on the channel with PET-MAD, 10 runs (239 atoms): 618 to 2,309 s each on 16 vCPUs (AMD EPYC, Intel Xeon).", "r²SCAN relaxation of the stack in our DFT code, 10 runs (239 atoms): 233 to 560 s each on 16 vCPUs (AMD EPYC, Intel Xeon)."]}